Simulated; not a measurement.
{"formula": "TmRuB2", "space_group": "Pnma", "property": "orbital make-up of the electronic states", "method": {"name": "r²SCAN, with Löwdin's projections of the states", "program": "our DFT code", "known_error": "In our tests on 61 crystals, our DFT code and VASP agreed within 0.05 eV on a centre and 1 point on a share nine times in ten, but another choice of orbitals often changes a share by 10 to 60% of itself, and typically moves a centre by 0.1 eV, or by 0.3 for an early metal's d and 0.7 for a metal's p."}, "notes": ["Our DFT code projects the states on free atoms' orbitals, made orthogonal by Löwdin's method, and our own script averages over energy, so counts and shares are approximate.", "A shell's centre is the mean energy of the middle 80% of its filled states, over all its element's atoms, and its marks are the means around their 10% and 90% points. Its count includes its share of the bonds, so a formally empty shell has one too.", "Energies are from the Fermi level, and states are counted down to −12 eV, or −17 for Tm 5d and B 2p. A shell may have gaps between its marks, so its centre is a mean and needn't be a level. Weight in a distant band can pull a mark far out, and the centre too.", "Densities of states are of both spins, and are converged to about 5%, except beside narrow peaks and in dips. Those at the Fermi level are averaged over about 0.1 eV, so beside a steep edge they take in its tail.", "The rest of the states lies in shells that aren't named, such as most elements' outer s, or in no orbital, as between the atoms. Most metals' empty p shells aren't projected on, so their neighbours' counts and shares take in part of that weight.", "The d shell of Tm is wide enough to take in part of the neighbours' states, so its weight in the filled states and at the Fermi level can be too high.", "The remaining notes are on the crystal's structure and ground state.", "Tm is calculated as trivalent, with its 4f electrons held in the core, so their moment and levels are left out. Its PAW file is pslibrary's, regenerated with an added f projector that was set by agreement with VASP."], "values": {"filled_shells": {"Tm 5d": {"electrons_per_atom": 2.1, "centre_eV": -2.96, "lower_mark_eV": -8.0, "upper_mark_eV": -0.6}, "Ru 4d": {"electrons_per_atom": 7.1, "centre_eV": -2.9, "lower_mark_eV": -5.9, "upper_mark_eV": -0.8}, "B 2p": {"electrons_per_atom": 2.5, "centre_eV": -4.04, "lower_mark_eV": -8.3, "upper_mark_eV": -1.0}}, "states_at_the_fermi_level_per_eV_per_atom": 0.59, "mean_states_per_eV_per_atom_in_ranges_from_the_fermi_level": {"−1.5 to 0 eV": 0.5, "−0.3 to 0 eV": 0.65, "0 to 0.3 eV": 0.47, "0 to 1.5 eV": 0.24}, "shares_at_the_fermi_level_percent": {"Ru 4d": 52, "B 2p": 26, "Tm 5d": 17, "the rest": 6}, "states_at_the_fermi_level_per_eV_per_atom_of_its_element": {"Tm 5d": 0.39, "Ru 4d": 1.22, "B 2p": 0.3}}, "structure": {"cell": {"a": 5.82, "b": 5.253, "c": 6.292}, "sites": [["Tm", "4c", 0.0101, 0.25, 0.1651], ["Ru", "4c", 0.1815, 0.25, 0.6818], ["B", "8d", 0.134, 0.5835, 0.4626]], "relaxed_in": "r²SCAN", "starting_structure": "a calculated one from the Materials Project"}, "ground_state": {"method": "r²SCAN", "program": "our DFT code", "energy_above_hull_meV_per_atom": 0, "magnetic_order_without_4f_moments": "none"}, "notes_on_the_results": {"notes": ["Within 1.5 eV of the Fermi level the density of states, per eV and atom and averaged over about 0.1 eV, is highest (0.74) at −1.00 eV. Within 1.5 eV of the Fermi level it is lowest (0.038) at +0.80 eV."]}, "run_times": {"this_property": ["Our DFT code, r²SCAN single point with density of states (16 atoms, 252 k-points, 1,573-point k-mesh for the density of states): 25 s on 16 vCPUs (AMD EPYC)."]}}